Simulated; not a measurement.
{"material": "amorphous SiO₂/largely crystalline HfO₂ with an oxide layer of 75% Ti and 25% Ho", "family": "dipole layers between amorphous silica and largely crystalline hafnia", "design": {"dopant": "Ho", "codopant": "Ti", "share": 75}, "added_cations_1e14_per_cm2": {"Ho": 1.81, "Ti": 5.44}, "method": "Learned potentials made this structure. NEP89 quenched the two films, and PET-MAD relaxed them, and then, with every mass set to 25 u, melted the middle of the stack at 5000 K, held it at 3200 K for 4.5 ps, cooled it to 1400 K in 9 ps and then to 100 K, and relaxed it. r²SCAN in our DFT code at 500 eV (PAW, Γ point, dipole correction) then relaxed it for up to 12 steps, towards 0.12 eV/Å. Atoms tagged 0 stayed where the potentials put them, and those tagged 2 moved as one body. The undoped stacks' and crystalline oxides' values were calculated beforehand in our DFT code, with the same PAW files. A threshold shift is the vacuum step of a blank, which is the same stack with a layer of HfO₂, less this stack's. The learned potential is poor for open 4f shells, so it melted Y in place of Ho, and only the DFT relaxation tells the two apart. There Ho is trivalent, with its 4f electrons held in the core, so their levels are left out of the gap.", "check_against_measurements": "This method missed its check: for six elements, differences between mean shifts were 0.32 V off, where 0.25 was allowed and predicting no change gives 0.44. That supports a large change's direction, and not its size. The other quantities are unchecked. No measured shift was compared for Ho. Measured with Ti alone, in other stacks: about +0.25 V for 1 nm of its oxide (Maeng et al., Applied Physics Letters 96, 082905, 2010).", "limits": "There is no silicon channel, gate metal or fixed charge, and the layer was put at the interface by hand. The potentials have no explicit long-range electrostatics. PET-MAD's energies favour large dipoles more than r²SCAN's do, so it probably exaggerates differences between layers. The slab's free faces can set its gap. The melt's height is fixed by an assumed volume for each oxide, which the added thickness mostly repeats.", "note": "This is one small glass. Its step scatters from glass to glass by 0.6 to 1.2 V, depending on the layer, so only the mean of many is a prediction. A state's shares are as our DFT code divides it among the atoms, and another division would give other shares.", "caution": "Some of these results are doubtful; see the notes after them.", "zero_of_the_shifts": "The blank only adds HfO₂ to HfO₂, which should shift nothing, yet its vacuum step lies 0.26 ± 0.05 V from that of the stack with no layer, for an unknown cause. So the zero of these shifts is unsure by about that much, and those from the blank were mostly more negative than the measured ones. This layer's mean shift is negative from the blank and positive from the stack with no layer, so the calculation doesn't show which way it moves a threshold.", "threshold_shift_of_all_cells_V": {"mean": -0.212, "standard_error": 0.063, "cells": 127, "mean_from_the_stack_with_no_layer": 0.057}, "r2SCAN": {"vacuum_step_hafnia_less_silica_eV": -2.649, "slab_gap_eV": 2.169, "highest_filled_state_shares": {"Si": 0.04, "O": 0.96, "Hf": 0.0, "Ti": 0.0, "Ho": 0.0}, "lowest_empty_state_shares": {"Si": 0.01, "O": 0.2, "Hf": 0.03, "Ti": 0.76, "Ho": 0.0}, "threshold_shift_V": 1.231, "largest_force_left_eV_per_angstrom": 0.103, "dopants": {"Ho": {"effective_coordination_number": 4.84, "oxygen_bond_angstrom": 2.272, "share_of_its_oxygens_on_Si": 0.33, "share_of_its_oxygens_on_Hf": 0.56}, "Ti": {"effective_coordination_number": 4.75, "oxygen_bond_angstrom": 1.894, "share_of_its_oxygens_on_Si": 0.32, "share_of_its_oxygens_on_Hf": 0.56}}, "Si_O_Si_bridges": 42, "oxygens_on_one_Si": 13, "O_O_bonds": 0}, "structure_from_the_learned_potentials": {"cell_angstrom": [10.5, 10.5, 29.0], "elements": "Si O O Si Si Si Si O O Si Si O Si O O O O O O Si O O Si O O O O Si O Si O Si O O O O O O Si O O O Si O Si O Si Si O Si O Si Si O O Si O O O O O O O Si O Si O O O O O O O O O Hf Hf Hf O O O Hf O Hf O Hf O Hf Hf Hf O O O Hf O O Hf Hf O O Hf Hf O O O Hf O O Hf O O Hf O O O O O Hf Hf O O Hf O O Hf O O Hf Hf O O O O O O O O O O O Hf O O O Ti Ho O O Ti O O O O O O O Ti O Ho O Ti O O Ti O Ti O", "tags": "00011000001101010111011001100101111101110100111110001101111001001010101012121222221222212211211211212121112211121121212211221222211121121121112211111111111111111111111", "positions_angstrom": [[0.76, 0.581, 5.911], [4.452, 4.374, 8.077], [8.65, 3.185, 6.8], [4.133, 2.279, 10.999], [10.476, 5.304, 10.009], [4.683, 7.5, 6.61], [5.706, 1.906, 6.003], [0.191, 9.733, 6.617], [2.17, 0.05, 5.258], [8.631, 1.666, 6.211], [7.882, 6.952, 10.505], [5.147, 8.021, 10.56], [9.533, 9.768, 7.76], [1.062, 7.35, 12.002], [4.379, 6.017, 5.997], [0.034, 4.858, 11.615], [1.183, 1.844, 6.836], [0.502, 0.919, 11.159], [9.454, 6.63, 10.226], [6.861, 1.164, 11.995], [5.341, 3.475, 5.739], [5.816, 10.1, 9.193], [7.227, 2.334, 14.97], [3.704, 10.429, 7.513], [3.813, 7.754, 7.966], [3.58, 7.486, 12.706], [1.507, 5.525, 9.544], [9.352, 4.511, 7.404], [2.787, 3.875, 6.1], [0.291, 6.09, 12.662], [4.206, 8.718, 5.62], [3.472, 10.451, 16.9], [9.847, 9.973, 9.403], [8.552, 3.273, 15.243], [2.904, 9.848, 15.537], [6.082, 10.225, 11.859], [7.197, 1.58, 5.46], [7.662, 8.594, 10.636], [3.094, 4.57, 9.289], [6.983, 6.196, 11.604], [8.646, 0.603, 7.453], [3.611, 3.721, 10.614], [1.56, 3.396, 7.047], [2.054, 3.38, 8.593], [3.846, 7.524, 9.57], [5.895, 3.222, 15.172], [2.401, 8.23, 11.882], [1.726, 0.787, 12.199], [2.69, 8.413, 10.285], [7.62, 7.162, 7.759], [9.89, 1.242, 5.218], [4.726, 0.668, 8.543], [6.195, 9.285, 10.535], [3.067, 1.679, 12.081], [8.622, 8.436, 7.756], [9.619, 0.016, 10.947], [7.056, 6.65, 9.149], [3.923, 1.282, 9.751], [5.707, 2.224, 11.491], [9.582, 4.357, 9.0], [0.354, 4.46, 6.768], [9.611, 9.513, 12.278], [4.675, 0.869, 5.283], [4.265, 4.461, 6.452], [8.253, 0.973, 11.131], [3.661, 10.243, 5.888], [3.877, 5.98, 9.936], [8.454, 5.859, 7.175], [9.43, 6.769, 13.265], [5.608, 1.663, 7.62], [7.249, 1.568, 13.532], [6.298, 7.531, 6.872], [9.54, 8.591, 20.012], [6.528, 1.576, 23.78], [6.147, 7.42, 13.722], [5.09, 1.575, 22.254], [5.952, 1.901, 18.109], [10.346, 5.07, 22.25], [6.202, 10.324, 21.968], [8.973, 5.069, 23.718], [3.677, 6.83, 21.775], [10.34, 1.574, 22.251], [2.118, 0.145, 17.861], [5.088, 8.576, 22.26], [3.675, 10.328, 21.772], [7.676, 10.323, 23.352], [8.935, 3.315, 21.767], [3.256, 6.823, 19.591], [7.678, 6.823, 23.353], [7.679, 3.32, 23.35], [4.744, 6.821, 18.183], [10.008, 1.542, 20.041], [3.717, 8.58, 23.732], [8.084, 9.9, 16.464], [4.804, 5.124, 20.151], [8.928, 6.825, 21.768], [3.203, 10.209, 19.736], [8.682, 10.44, 19.643], [1.276, 8.575, 23.779], [10.143, 5.058, 20.122], [2.426, 6.825, 23.357], [8.605, 3.32, 19.682], [6.211, 3.323, 21.959], [4.834, 3.594, 18.171], [9.555, 0.059, 17.819], [3.371, 3.295, 19.63], [0.962, 3.322, 21.959], [6.534, 5.071, 23.78], [0.767, 1.65, 18.289], [7.445, 1.675, 19.626], [4.686, 6.252, 15.534], [2.427, 3.322, 23.354], [9.434, 6.002, 17.919], [2.244, 8.512, 19.922], [0.955, 6.824, 21.966], [9.836, 3.306, 18.085], [0.953, 10.326, 21.966], [8.83, 6.707, 19.689], [2.423, 10.326, 23.356], [8.969, 8.575, 23.723], [7.1, 7.229, 18.84], [0.802, 5.033, 18.279], [3.718, 1.575, 23.729], [3.684, 3.321, 21.771], [6.093, 5.257, 18.554], [6.203, 6.826, 21.969], [1.282, 5.072, 23.779], [10.34, 8.575, 22.252], [5.095, 5.072, 22.256], [2.265, 5.097, 19.829], [6.203, 8.665, 16.509], [0.1, 4.756, 16.2], [8.925, 10.325, 21.765], [0.71, 8.397, 14.732], [4.476, 1.19, 16.903], [6.529, 8.574, 23.782], [2.187, 1.552, 19.903], [7.067, 9.95, 18.448], [1.276, 1.578, 23.781], [4.766, 1.52, 19.821], [0.984, 10.499, 15.12], [7.348, 3.592, 17.897], [3.722, 5.074, 23.724], [8.969, 1.57, 23.725], [4.661, 4.559, 14.823], [2.328, 6.664, 15.422], [1.177, 5.496, 13.871], [2.12, 9.735, 12.48], [8.78, 4.528, 16.671], [8.249, 8.176, 15.255], [4.921, 8.666, 20.145], [1.147, 1.331, 13.648], [9.47, 10.303, 15.027], [0.834, 1.663, 16.205], [2.947, 4.264, 15.249], [2.008, 6.52, 17.629], [6.534, 7.203, 15.463], [7.522, 5.03, 19.988], [1.008, 3.411, 14.759], [7.164, 1.194, 16.199], [5.31, 6.592, 12.345], [7.241, 5.689, 16.398], [4.16, 9.447, 17.987], [9.567, 8.497, 13.87], [1.939, 3.308, 18.104], [5.763, 8.46, 18.469], [4.853, 4.995, 13.081]]}, "structure_after_r2SCAN": {"cell_angstrom": [10.5, 10.5, 29.0], "elements": "Si O O Si Si Si Si O O Si Si O Si O O O O O O Si O O Si O O O O Si O Si O Si O O O O O O Si O O O Si O Si O Si Si O Si O Si Si O O Si O O O O O O O Si O Si O O O O O O O O O Hf Hf Hf O O O Hf O Hf O Hf O Hf Hf Hf O O O Hf O O Hf Hf O O Hf Hf O O O Hf O O Hf O O Hf O O O O O Hf Hf O O Hf O O Hf O O Hf Hf O O O O O O O O O O O Hf O O O Ti Ho O O Ti O O O O O O O Ti O Ho O Ti O O Ti O Ti O", "tags": "00011000001101010111011001100101111101110100111110001101111001001010101012121222221222212211211211212121112211121121212211221222211121121121112211111111111111111111111", "positions_angstrom": [[0.76, 0.581, 5.911], [4.452, 4.374, 8.077], [8.65, 3.185, 6.8], [4.15, 2.294, 10.958], [10.476, 5.306, 9.985], [4.683, 7.5, 6.61], [5.706, 1.906, 6.003], [0.191, 9.733, 6.617], [2.17, 0.05, 5.258], [8.631, 1.666, 6.211], [7.849, 6.916, 10.495], [5.105, 8.042, 10.567], [9.533, 9.768, 7.76], [0.962, 7.411, 11.916], [4.379, 6.017, 5.997], [0.033, 4.853, 11.587], [1.183, 1.844, 6.836], [0.542, 0.978, 11.034], [9.422, 6.606, 10.219], [6.883, 1.193, 11.888], [5.341, 3.475, 5.739], [5.809, 10.094, 9.191], [7.183, 2.37, 14.831], [3.704, 10.429, 7.513], [3.813, 7.754, 7.966], [3.444, 7.468, 12.722], [1.51, 5.539, 9.526], [9.352, 4.511, 7.404], [2.787, 3.875, 6.1], [0.232, 6.134, 12.588], [4.206, 8.718, 5.62], [3.393, 10.525, 16.655], [9.87, 9.96, 9.377], [8.496, 3.318, 15.064], [2.833, 9.894, 15.307], [6.111, 10.251, 11.827], [7.197, 1.58, 5.46], [7.636, 8.552, 10.65], [3.094, 4.568, 9.276], [6.914, 6.138, 11.559], [8.646, 0.603, 7.453], [3.594, 3.73, 10.608], [1.56, 3.396, 7.047], [2.054, 3.38, 8.593], [3.819, 7.535, 9.562], [5.843, 3.23, 15.058], [2.328, 8.256, 11.85], [1.74, 0.838, 12.101], [2.66, 8.426, 10.261], [7.62, 7.162, 7.759], [9.89, 1.242, 5.218], [4.726, 0.668, 8.543], [6.19, 9.279, 10.53], [3.122, 1.668, 12.062], [8.622, 8.436, 7.756], [9.651, 0.08, 10.873], [7.03, 6.638, 9.134], [3.898, 1.292, 9.726], [5.738, 2.251, 11.381], [9.582, 4.357, 9.0], [0.354, 4.46, 6.768], [9.631, 9.587, 12.198], [4.675, 0.869, 5.283], [4.265, 4.461, 6.452], [8.276, 1.018, 11.03], [3.661, 10.243, 5.888], [3.878, 5.995, 9.969], [8.454, 5.859, 7.175], [9.346, 6.773, 13.165], [5.608, 1.663, 7.62], [7.255, 1.59, 13.421], [6.298, 7.531, 6.872], [9.425, 8.633, 19.81], [6.359, 1.628, 23.552], [6.028, 7.508, 13.523], [4.921, 1.627, 22.026], [5.838, 1.998, 17.852], [10.177, 5.122, 22.022], [6.034, 10.376, 21.74], [8.804, 5.121, 23.49], [3.508, 6.882, 21.547], [10.171, 1.626, 22.024], [2.041, 0.225, 17.613], [4.919, 8.628, 22.032], [3.506, 10.38, 21.544], [7.507, 10.375, 23.124], [8.766, 3.366, 21.539], [3.128, 6.869, 19.344], [7.509, 6.874, 23.125], [7.51, 3.371, 23.122], [4.628, 6.889, 17.955], [9.87, 1.608, 19.838], [3.548, 8.632, 23.504], [8.002, 9.925, 16.284], [4.662, 5.193, 19.92], [8.76, 6.876, 21.54], [3.088, 10.267, 19.496], [8.576, 10.49, 19.424], [1.107, 8.627, 23.552], [10.003, 5.105, 19.898], [2.257, 6.876, 23.129], [8.476, 3.375, 19.451], [6.042, 3.375, 21.731], [4.709, 3.67, 17.946], [9.49, 0.096, 17.632], [3.236, 3.344, 19.396], [0.793, 3.374, 21.731], [6.365, 5.122, 23.552], [0.64, 1.701, 18.068], [7.324, 1.723, 19.343], [4.601, 6.282, 15.366], [2.258, 3.374, 23.126], [9.327, 6.06, 17.696], [2.132, 8.572, 19.663], [0.786, 6.876, 21.738], [9.727, 3.348, 17.876], [0.784, 10.377, 21.738], [8.702, 6.756, 19.46], [2.254, 10.378, 23.128], [8.8, 8.626, 23.495], [6.988, 7.26, 18.596], [0.702, 5.09, 18.049], [3.55, 1.627, 23.501], [3.515, 3.373, 21.543], [5.975, 5.328, 18.338], [6.034, 6.877, 21.741], [1.113, 5.124, 23.552], [10.171, 8.627, 22.024], [4.926, 5.124, 22.028], [2.128, 5.148, 19.617], [6.099, 8.73, 16.294], [0.002, 4.773, 16.013], [8.756, 10.377, 21.538], [0.645, 8.423, 14.608], [4.383, 1.272, 16.641], [6.36, 8.626, 23.555], [2.048, 1.594, 19.682], [7.003, 9.931, 18.26], [1.107, 1.63, 23.553], [4.633, 1.584, 19.578], [0.904, 10.553, 14.929], [7.239, 3.687, 17.676], [3.553, 5.125, 23.497], [8.8, 1.621, 23.497], [4.597, 4.569, 14.708], [2.348, 6.78, 15.182], [1.141, 5.587, 13.798], [2.058, 9.774, 12.437], [8.683, 4.593, 16.458], [8.171, 8.204, 15.099], [4.798, 8.724, 19.916], [1.09, 1.42, 13.499], [9.399, 10.321, 14.876], [0.724, 1.722, 16.002], [2.891, 4.25, 15.085], [1.932, 6.552, 17.404], [6.447, 7.262, 15.239], [7.387, 5.086, 19.779], [0.956, 3.474, 14.588], [7.12, 1.244, 16.068], [5.21, 6.552, 12.195], [7.14, 5.736, 16.148], [4.081, 9.538, 17.754], [9.515, 8.518, 13.743], [1.824, 3.359, 17.884], [5.648, 8.515, 18.232], [4.778, 4.971, 12.96]]}, "notes_on_the_results": {"known_limit": "Where our DFT code holds a lanthanide's 4f shell in the core, it uses pslibrary's PAW files with an added f projector. That projector was set by agreement with VASP, so a repeat in VASP isn't wholly independent. "}, "run_times": ["melt and quench of 2 cells with the learned potential PET-MAD, 64 runs (167 atoms): 1,998 to 6,622 s each on 4 vCPUs (AMD EPYC, Intel Xeon).", "r²SCAN relaxation in our DFT code, 128 runs (167 atoms): 124 to 1,223 s each on 16 vCPUs (AMD EPYC, Intel Xeon).", "HSE06 single point in our DFT code, 4 runs (167 atoms): 518 to 1,206 s each on 16 vCPUs (AMD EPYC, Intel Xeon)."]}